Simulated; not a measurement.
{"formula": "Sr2Rh3IrGe4", "space_group": "P-4m2", "property": "optical response and colour of a metal", "method": {"name": "r²SCAN", "program": "dft", "known_error": "In our tests on 21 metals, its reflectance near 633 nm missed the measured one by 4 percentage points in the median, but by 19 to 28 in copper, TiN and AuAl₂, and in an earlier test by 38 in VN."}, "notes": ["The spectrum is that of independent particles, without local fields or spin–orbit coupling. The free electrons' damping isn't calculated, but taken as 0.1 eV. The transitions between bands are smeared by 0.1 eV, and their lifetimes, which would smooth peaks and dips, are left out.", "A reflectance is a flat surface's at normal incidence, and the colour is that of its mirror reflection in daylight. They and ε are means over polarisations. The film is free-standing and has that mean ε, and the sunlight is AM1.5G. The sphere is far smaller than the wavelength, and a value for a range is a mean over photon energy. The dip is the lowest clear local minimum from 390 to 750 nm, and its place is only rough.", "The lowest plasmon is taken as the first energy at which ε₁ rises through zero with an ε₂ under 2, or under 5 if that zero is sharp. The strongest peak of energy loss can lie far higher. Over 8 eV ε₁ often grazes zero, so the plasmon can be many eV wide, and another zero could have counted. Its energy hasn't been tested against measurement."], "values": {"unscreened_plasma_energy_of_free_electrons_eV": 3.97, "least_unscreened_plasma_energy_over_polarisations_eV": 3.44, "polarisation_of_plasmon_and_onset": "along c", "lowest_plasmon_eV": 13.61, "interband_onset_eV": null, "reflectance_percent": {"450 nm": 44, "550 nm": 41, "633 nm": 45, "650 nm": 47}, "permittivity_at_633_nm": {"ε1": 2.3, "ε2": 15}, "dip_in_reflectance": {"wavelength_nm": 530, "reflectance_percent": 41}, "interband_ε2": {"0.5 eV": 17, "0.75 eV": 21, "1 eV": 20, "1.25 eV": 19, "1.5 eV": 16, "2 eV": 14, "3 eV": 14, "5 eV": 6.4}, "colour_CIELAB": {"L*": 71, "a*": 4, "b*": -2, "C*": 4}, "sunlight_absorbed_by_an_opaque_piece_percent": 49, "daylight_through_a_10_nm_film_percent": 32, "width_of_hyperbolic_range_eV": 0.0, "absorption_of_a_small_sphere_in_water_um2_per_um3": {"400 to 700 nm": 16, "700 to 1350 nm": 6.9}, "mean_interband_ε2_from_800_to_2500_nm": 19}, "structure": {"cell": {"a": 4.194, "c": 10.846}, "sites": [["Sr", "2g", 0, 0.5, 0.2503], ["Rh", "1a", 0, 0, 0], ["Rh", "1b", 0.5, 0.5, 0], ["Rh", "1c", 0.5, 0.5, 0.5], ["Ir", "1d", 0, 0, 0.5], ["Ge", "2g", 0, 0.5, 0.6175], ["Ge", "2g", 0, 0.5, 0.8836]], "relaxed_in": "r²SCAN", "starting_structure": "a guess, made by putting other elements into another crystal's structure, and relaxing or resizing it with learned potentials"}, "ground_state": {"method": "r²SCAN", "program": "dft", "energy_above_hull_meV_per_atom": 0, "magnetic_order": "none"}, "notes_on_the_results": {"notes": ["The free electrons' plasma energy is 3.97 eV (3.4 across c and 4.9 along c). The plasmon is given for light polarised along c, where the crystal conducts best. That polarisation's ε₁ first rises through zero at 1.98 eV, but with an ε₂ of 6.5 that is too damped to count as a plasmon. The lowest zero that is sharp, or has little loss, is the plasmon at 13.61 eV.", "Up to 8 eV, the mean ε₂ of the transitions between bands has a local peak of 21 at 0.8 eV. For light polarised along c, the ε₂ of the transitions between bands is already over 1 at 0.3 eV, the lowest energy that is looked at, so no onset is given. A clear window, in which it stays under 1 just above the plasmon, is looked for only where the plasmon lies under 5 eV.", "At 633 nm, by axis, ε is 3.6 + 19i across c and −0.34 + 6.6i along c. Depending on the polarisation, it reflects 50% across c and 36% along c, a contrast of 13 points by the unrounded values.", "The absorption of a small sphere of it in water has no strong, clear peak between 0.5 and 5 eV, but rises to 62 μm² per μm³ by 5 eV. The sphere's plasmon needs ε₁ near −3.5 and a small ε₂.", "From 2.99 eV to 4.98 eV, ε₁ is negative for one polarisation and positive for another, and that is the widest of several such stretches. But to count as hyperbolic it has to be larger in size than ε₂ in both, and no such range is 0.05 eV wide. Within that stretch it comes nearest at 3.72 eV, where ε is −3.7 + 8.9i across c and 4.1 + 6.1i along c."]}, "run_times": {"this_property": ["r²SCAN single point with independent-particle optics (10 atoms, 324 k-points, 162-point k-mesh for the optics, 160 bands, k·p interpolation between the k-points): 2.5 min on 4 vCPUs (AMD EPYC)."]}}